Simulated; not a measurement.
{"reaction": "[Hf(HPO₄)(H₂O)₆]²⁺ ⇌ [Hf(HPO₄)(OH)(H₂O)₄]⁺ + H₂O + H⁺", "what": "Loss of a proton from Hf(IV) with 1 × phosphate, at a net charge of +2", "ligand": {"name": "phosphate", "as_a_neutral_molecule": "H₃PO₄", "SMILES_without_its_movable_protons,_and_with_its_donors_numbered": "[O-:1]P([O-:2])([O-:3])=[O:4]"}, "about": "An equilibrium in water at 25 °C and infinite dilution, of the sort that decides what wet etches, cleans and polishes dissolve and keep in solution. A complex here has one central atom, and is given in its lowest form found, with whatever number of bound waters that has. Ions and ligands are crossed to fill series, so many of these species would really precipitate, polymerise or react further, or form too slowly to be seen, and none of that is considered.", "series": ["Loss of a proton from M(IV) with 1 × phosphate, at a net charge of +2", "Loss of a proton from Hf(IV) with 1 × L, at a net charge of +2", "Loss of a proton from Hf(IV) with n × phosphate, at a net charge of +2", "Loss of a proton from Hf(IV) with 1 × phosphate, at a net charge of q"], "method": {"solvent": "There are two models of the water, both inside a continuum. The fuller one gives each solute 12 explicit outer waters, beyond any that are bound to its centre. The other has no outer waters. The continuum has no hydrogen bonds, and hydrates small or highly charged ions too weakly, so without outer waters a reaction that neutralises charge is often too favourable by many powers of ten.", "structures": "The learned potential OrbMol-v2, with a cheap continuum and corrections from DFT, searched the number of bound waters, the donors, the protons' places, the shape and the conformation. The lowest forms were then relaxed in B3LYP-D4 by PySCF, in C-PCM water with SMD's radii, with def2-SVP on H to F, def2-TZVP on heavier atoms (less the main groups' f functions), and diffuse functions on N, chalcogens and halogens. They were ranked by their free energy in ωB97M-V, the main method, less 8 kJ/mol for each bound water, which is our estimate of its gain from outer waters. The lowest was given outer waters, as were any close second and any likely form with one or two more bound waters, which may last only among outer ones. The lowest of those was then taken, by that method and the potential's vibrations, or by DFT's own where those were in doubt. It's used in every method. The model with no outer waters uses the form from which that cluster was begun, which needn't be its own lowest. Except under its clusters, a species is described below as it is with no outer waters.", "outer_waters": "The learned potential searched about 250 arrangements of the outer waters on that form, and B3LYP-D4 relaxed the whole of the likeliest cluster in which the solute keeps its protons and ligands. Its vibrations are from one-sided differences of DFT's forces, less the potential's estimate of their anharmonic error. A solute X has the chemical potential of X(H₂O)₁₂, less that of (H₂O)₁₂ at a twelfth of the liquid's concentration. One minimum so stands for the liquid's many arrangements. Bound waters may come off as it relaxes, which leaves more than 12 outer ones, and those further ones are subtracted at water's own chemical potential. The solute's conformation isn't searched again among the waters, so it may keep an inner hydrogen bond that they would really open. A free ligand, or an ion with only water's ligands, usually has the mean of two or three independent searches. Any CCSD(T) value with outer waters is ωB97M-V's, plus what CCSD(T) changes in the reaction without them, in which each proton is for this counted as H₃O⁺ less H₂O. There is none if a species has another form among the waters.", "free_energies": "All methods share the terms for nuclear motion: a rigid rotor with B3LYP-D4's unscaled harmonic vibrations, from differences of its forces, with Grimme's free-rotor entropy for modes under about 100 cm⁻¹. Small imaginary wavenumbers, which waters' nearly free turns often give, count as real. The terms include the spin's multiplicity and the symmetry number, which for a complex and its clusters is that of its donors on the nearest ideal polyhedron, halved if it's chiral and its ligand isn't. A linear complex has the whole molecule's, if that is larger. Other forms, conformers and orbital degeneracy aren't counted. Solutes are at 1 mol/L, and water is the pure liquid.", "stand_ins": "So it searched again, with a closed-shell element standing in for the centre, for the outer waters of [Hf(HPO₄)(H₂O)₆]²⁺, and for the outer waters of [Hf(HPO₄)(OH)(H₂O)₄]⁺. DFT relaxed both results with the real element, and the second was taken if it was clearly lower or a new form.", "energies": "Final energies are single points by PySCF, in the def2-TZVPD basis with density fitting, in SMD's continuum of water at 25 °C, with SMD18's radii for Br and I and at least 2 Å for each metal. Elements past Kr have def2's scalar-relativistic core potentials, and there is no other relativity, no spin–orbit coupling and no counterpoise correction. The second continuum is C-PCM, with 1.2 times the van der Waals radii (1.32 Å for H, and at least 2.4 Å for metals) and no surface tensions. The values in a vacuum are on the same structures. There most ions with two or more negative charges don't bind their last electrons, which only the basis holds in. CCSD(T) is a composite estimate of its basis limit in a vacuum, with ωB97M-V's solvation energy added: Hartree–Fock in quadruple zeta, MP2's correlation extrapolated from triple and quadruple zeta (both by PySCF), and Psi4's DLPNO-CCSD(T) less its local MP2 in triple zeta, with its normal cut-offs, but for a tight one on pairs and looser ones on triples. The bases are jun-cc-pV(n+d)Z for H, B to F and Al to Cl, cc-pwCVnZ for the d block, and aug-cc-pwCVnZ less its highest diffuse shell for the heavier p block, with core potentials from Cu on. The d block's outer cores and the heavier p block's d shells are correlated, and other cores are frozen. On 14 small reactions of ours, the local approximation was 0.014 eV (0.6% of their mean size) from canonical CCSD(T) on average, and at most 0.04 eV (3%), and bound every complex a little too weakly.", "water": "With outer waters, a water molecule's chemical potential is the step from (H₂O)₁₂ to (H₂O)₁₃, by the means of about 16 searches of each. Without them, it's that of one molecule in the continuum, at 55.34 mol/L.", "protons": "With outer waters, the proton's chemical potential is calculated, as the step from (H₂O)₁₂ to H⁺(H₂O)₁₂. Without them it isn't calculated: its hydration free energy is −1112.5 kJ/mol, which Tissandier and colleagues derived from measurements (as given by Kelly, Cramer and Truhlar, J. Phys. Chem. B 111, 408).", "properties": "Charges, spins and Wiberg's bond orders are of ωB97M-V's orbitals in SMD, in intrinsic atomic orbitals that are built on the free atoms' Hartree–Fock orbitals. The frontier levels are that calculation's too, where the lowest empty one is often a diffuse state, and the dipole is about the centre of mass.", "tests": "Of 464 species that were searched again with twice the starts, 13 came out over 14 kJ/mol lower with outer waters, which is 2.5 powers of ten in a constant, and 13 as much higher. The largest fall was 25 kJ/mol. Of 925 searches of outer waters on ions that had several, 1 ended over 25 kJ/mol above their middle one, or the lower of two. Such a stray is left out, but wouldn't be noticed in a complex with a ligand, which nearly always has only one. In 189 reactions with no outer waters, ωB97M-V/def2-QZVPPD was 2.9 kJ/mol from the main method on average (4.2% of their free energies' mean size). In 189 reactions with no outer waters, ωB97M-V by Psi4 was 0.9 kJ/mol from the main method on average (1.3% of their free energies' mean size).", "runs": "The runs below include those on rival forms, whose warnings needn't apply to the forms that are used."}, "results": [{"model": "with 12 outer waters", "equation": "[Hf(HPO₄)(H₂O)₆]²⁺ ⇌ [Hf(HPO₄)(OH)(H₂O)₄]⁺ + H₂O + H⁺", "known_error": "Against 183 pKa values of complexes and oxoacids that were measured, or follow from measured constants, ωB97M-V's values with 12 outer waters were 1.6 powers of ten off on average (26% of their mean size), with a mean error of −0.3. The other methods' average misses were: PBE0-D3(BJ) 2.2, r²SCAN-D4 2.6, CCSD(T) 2.1 (on 81). Between like-charged cases that differ only in the ion or the ligand, the 1548 changes were off by 55% of their measured mean size, and 90% of the 1221 of a power of ten or more had the right sign. Within one oxidation state, the 563 changes were off by 80% of their measured mean size, and 85% of the 362 of a power of ten or more had the right sign. The check of ωB97M-V, whose marks were 2 powers of ten, 50% and 85%, was missed. For the 27 with this case's charges, the mean error was −0.4, with a standard deviation of 1.6. For the 10 with this ligand, the mean error was −2.0, with a standard deviation of 2.0. Too few have this ion to give an error for those.", "scatter": "Independent searches of one solute's outer waters scatter by about 6 kJ/mol, which here is a standard deviation of about 1.4 in the value.", "pKa": {"ωB97M-V": 1.6, "PBE0-D3(BJ)": -1.8, "r²SCAN-D4": -0.9, "CCSD(T)": 0.2}, "agreement": "The 4 methods differ in sign, and span 3.4, or 213% of ωB97M-V's value. They share the structures and the model of the water, whose errors aren't in that spread."}, {"model": "with no outer waters", "equation": "[Hf(HPO₄)(H₂O)₆]²⁺ ⇌ [Hf(HPO₄)(OH)(H₂O)₄]⁺ + H₂O + H⁺", "known_error": "Against 184 pKa values of complexes and oxoacids that were measured, or follow from measured constants, ωB97M-V's values with no outer waters were 3.7 powers of ten off on average (61% of their mean size), with a mean error of −1.6. The other methods' average misses were: PBE0-D3(BJ) 3.7, r²SCAN-D4 3.6, LC-ωPBE-D3(BJ) 3.8, CCSD(T) 4.3 (on 98). Between like-charged cases that differ only in the ion or the ligand, the 1583 changes were off by 91% of their measured mean size, and 87% of the 1256 of a power of ten or more had the right sign. Within one oxidation state, the 564 changes were off by 118% of their measured mean size, and 85% of the 363 of a power of ten or more had the right sign. The check of ωB97M-V, whose marks were 2 powers of ten, 50% and 85%, was missed. For the 27 with this case's charges, the mean error was −3.1, with a standard deviation of 2.6. For the 10 with this ligand, the mean error was −1.8, with a standard deviation of 1.5. Too few have this ion to give an error for those.", "pKa": {"ωB97M-V": -5.2, "PBE0-D3(BJ)": -3.7, "r²SCAN-D4": -3.8, "LC-ωPBE-D3(BJ)": -3.4, "CCSD(T)": -4.9}, "agreement": "The 5 methods agree in sign, and span 1.8, or 35% of ωB97M-V's value. They share the structures and the model of the water, whose errors aren't in that spread.", "in_another_continuum": {"ωB97M-V in C-PCM": -11.0}}], "free_energy's_parts_kJ_per_mol": {"ωB97M-V energy in a vacuum": 644.6, "ωB97M-V SMD solvation": 536.0, "the protons' cited hydration": -1112.5, "B3LYP-D4 nuclear motion, with spin and symmetry": -97.9, "total with no outer waters": -29.8, "ωB97M-V change to the model with outer waters": 38.7, "total with 12 outer waters": 8.9}, "species": [{"species": "[Hf(HPO₄)(H₂O)₆]²⁺", "spin": "singlet", "coordination_number": 8, "shape": "dodecahedral", "bonds_to_the_centre": [{"donor": "phosphoryl O of HPO₄", "B3LYP-D4_lengths_Å": [2.117, 2.149], "ωB97M-V_bond_orders": [0.61, 0.56]}, {"donor": "H₂O", "B3LYP-D4_lengths_Å": [2.236, 2.24, 2.249, 2.262, 2.28, 2.283], "ωB97M-V_bond_orders": [0.41, 0.4, 0.4, 0.38, 0.36, 0.36]}], "ωB97M-V_charges_e": {"Hf": 1.8, "HPO₄": -1.21, "H₂O, on average": 0.24}, "the_ligands'_movable_protons_are_on": {"phosphoryl O": 1}, "most_positive_proton": {"on": "O", "ωB97M-V_charge_e": 0.453, "B3LYP-D4_bond_length_Å": 0.973}, "ωB97M-V_levels_eV": {"highest filled": -10.88, "lowest empty": 0.328}, "ωB97M-V_dipole_D": 26.72, "ωB97M-V_SMD_solvation_energy_kJ_per_mol": -1161.4, "CCSD_T1_diagnostic": 0.0143, "B3LYP-D4_zero_point_energy_kJ_per_mol": 468.1, "symmetry_number": 1, "searched": {"relaxations by the learned potential": 440, "constitutions ranked by DFT": 42, "forms that DFT began to relax": 11}, "other_forms": [{"form": "[Hf(H₂PO₄)(OH)(H₂O)₅]²⁺", "spin": "singlet", "shape": "pentagonal bipyramidal", "donors": {"phosphoryl O of H₂PO₄": 1, "H₂O": 5, "OH": 1}, "the_ligands'_movable_protons_are_on": {"phosphoryl O": 2}, "free_energy_above_it_with_no_outer_waters_kJ_per_mol": {"ωB97M-V": 1.0, "PBE0-D3(BJ)": -3.8, "r²SCAN-D4": 0.5, "LC-ωPBE-D3(BJ)": 0.1}}, {"form": "[Hf(H₂PO₄)(OH)(H₂O)₄]²⁺", "spin": "singlet", "shape": "pentagonal bipyramidal", "donors": {"phosphoryl O of H₂PO₄": 2, "OH": 1, "H₂O": 4}, "the_ligands'_movable_protons_are_on": {"phosphoryl O": 2}, "free_energy_above_it_with_no_outer_waters_kJ_per_mol": {"ωB97M-V": 0.4, "PBE0-D3(BJ)": -4.5, "r²SCAN-D4": 1.1, "LC-ωPBE-D3(BJ)": -3.2}}, {"form": "[Hf(HPO₄)(H₂O)₇]²⁺", "spin": "singlet", "shape": "tricapped trigonal prismatic", "donors": {"phosphoryl O of HPO₄": 2, "H₂O": 7}, "the_ligands'_movable_protons_are_on": {"phosphoryl O": 1}, "free_energy_above_it_with_no_outer_waters_kJ_per_mol": {"ωB97M-V": 28.8, "PBE0-D3(BJ)": 36.5, "r²SCAN-D4": 29.1, "LC-ωPBE-D3(BJ)": 36.5}}], "B3LYP-D4_harmonic_wavenumbers_cm⁻¹": "34 67 91 101 111 135 144 161 170 174 177 188 198 206 232 240 243 247 256 262 271 289 307 309 311 324 337 350 376 389 390 398 411 434 449 454 493 548 633 640 641 653 661 668 689 848 920 955 1020 1231 1558 1570 1587 1589 1596 1600 3723 3724 3727 3728 3730 3732 3742 3800 3800 3801 3804 3805 3807", "B3LYP-D4_atoms_Å": "Hf 0.000 0.000 0.000; O -0.725 1.961 -0.498; P -1.166 1.652 -1.965; O -0.722 0.147 -1.984; O -0.645 2.523 -3.041; O -2.763 1.706 -2.037; O -0.161 1.151 1.962; O -0.667 -2.117 -0.536; O 0.847 -1.279 1.644; O -2.067 -0.286 0.801; O 1.697 -1.097 -1.015; O 1.865 1.240 0.010; H -3.216 1.186 -1.349; H 0.613 1.170 2.550; H -0.441 2.076 1.847; H -0.973 -2.714 0.167; H -1.299 -2.194 -1.270; H 0.391 -1.373 2.498; H 1.248 -2.140 1.438; H -2.527 0.469 1.207; H -2.726 -0.772 0.276; H 1.458 -1.937 -1.443; H 2.288 -0.623 -1.625; H 1.783 2.164 0.298; H 2.691 0.892 0.390", "forms_compared_with_outer_waters": {"about": "Each is from its own search, and as DFT left it. Their free energies are by ωB97M-V and the learned potential's vibrations, and are unsure by about 10 kJ/mol. ", "forms": [{"form": "[Hf(HPO₄)(H₂O)₆]²⁺", "spin": "singlet", "shape": "dodecahedral", "donors": {"phosphoryl O of HPO₄": 2, "H₂O": 6}, "the_ligands'_movable_protons_are_on": {"phosphoryl O": 1}, "free_energy_kJ_per_mol": 0}, {"form": "[Hf(H₂PO₄)(OH)(H₂O)₅]²⁺", "spin": "singlet", "shape": "pentagonal bipyramidal", "donors": {"phosphoryl O of H₂PO₄": 1, "H₂O": 5, "OH": 1}, "the_ligands'_movable_protons_are_on": {"phosphoryl O": 2}, "free_energy_kJ_per_mol": 4}]}, "its_clusters_with_outer_waters": [{"hydrogen_bonds_given_to_the_outer_waters": 13, "hydrogen_bonds_taken_from_them": 4, "ωB97M-V_charge_on_them_e": 0.78, "B3LYP-D4_bonds_to_the_centre_Å": {"phosphoryl O of HPO₄": [2.167, 2.21], "H₂O": [2.183, 2.216, 2.217, 2.272, 2.275, 2.281]}, "ωB97M-V_chemical_potential_less_that_with_no_outer_waters_kJ_per_mol": -86.0}], "the_first_cluster's_B3LYP-D4_atoms_Å": "Hf 0.000 0.000 0.000; O -0.897 1.982 -0.387; P -1.465 1.690 -1.804; O -0.974 0.209 -1.925; O -1.027 2.643 -2.863; O -3.050 1.680 -1.765; O 0.459 1.357 1.763; O -1.012 -1.965 -0.165; O 1.203 -1.201 1.370; O -1.825 0.023 1.368; O 1.268 -1.301 -1.369; O 1.755 1.158 -0.704; H -3.439 0.959 -1.188; H 0.774 1.007 2.627; H 0.890 2.217 1.563; H -1.120 -2.553 0.629; H -1.788 -2.137 -0.761; H 1.247 -0.985 2.338; H 1.329 -2.197 1.258; H -2.035 0.944 1.685; H -2.641 -0.243 0.861; H 1.060 -2.265 -1.447; H 2.246 -1.224 -1.299; H 1.877 2.064 -0.304; H 2.637 0.717 -0.776; O 1.402 -3.804 1.162; H 0.505 -3.947 1.536; H 1.292 -3.981 0.203; O 0.900 -3.988 -1.596; H 0.001 -4.288 -1.807; H 1.478 -4.442 -2.229; O -3.939 -0.335 -0.254; H -3.819 -1.141 -0.815; H -4.858 -0.339 0.054; O -1.482 -1.445 3.710; H -1.719 -0.883 2.936; H -2.213 -1.355 4.340; O 0.975 -0.280 3.860; H 0.107 -0.702 4.069; H 1.552 -0.395 4.629; O -1.228 -3.568 2.000; H -1.958 -4.205 2.029; H -1.383 -2.932 2.740; O 0.353 4.700 -1.569; H -0.102 3.993 -2.088; H 0.938 5.145 -2.201; O 3.859 -0.505 -0.997; H 4.509 -0.403 -1.711; H 4.365 -0.780 -0.216; O -2.457 2.617 1.739; H -1.888 2.664 0.936; H -1.972 3.104 2.422; O 1.660 3.511 0.497; H 2.456 4.014 0.725; H 1.197 4.021 -0.221; O -3.117 -2.422 -1.759; H -3.472 -3.321 -1.818; H -2.728 -2.201 -2.647; O -1.791 -1.472 -3.895; H -1.061 -2.038 -4.190; H -1.387 -0.835 -3.255"}, {"species": "[Hf(HPO₄)(OH)(H₂O)₄]⁺", "spin": "singlet", "coordination_number": 7, "shape": "pentagonal bipyramidal", "opposite_each_other": ["H₂O and OH"], "bonds_to_the_centre": [{"donor": "phosphoryl O of HPO₄", "B3LYP-D4_lengths_Å": [2.154, 2.154], "ωB97M-V_bond_orders": [0.54, 0.55]}, {"donor": "OH", "B3LYP-D4_lengths_Å": [1.926], "ωB97M-V_bond_orders": [1.05]}, {"donor": "H₂O", "B3LYP-D4_lengths_Å": [2.243, 2.249, 2.264, 2.288], "ωB97M-V_bond_orders": [0.39, 0.38, 0.34, 0.35]}], "ωB97M-V_charges_e": {"Hf": 1.73, "HPO₄": -1.27, "OH": -0.35, "H₂O, on average": 0.22}, "the_ligands'_movable_protons_are_on": {"phosphoryl O": 1}, "most_positive_proton": {"on": "O", "ωB97M-V_charge_e": 0.45, "B3LYP-D4_bond_length_Å": 0.972}, "ωB97M-V_levels_eV": {"highest filled": -10.696, "lowest empty": 0.4}, "ωB97M-V_dipole_D": 30.9, "ωB97M-V_SMD_solvation_energy_kJ_per_mol": -594.6, "CCSD_T1_diagnostic": 0.015, "B3LYP-D4_zero_point_energy_kJ_per_mol": 360.8, "symmetry_number": 1, "searched": {"relaxations by the learned potential": 220, "constitutions ranked by DFT": 28, "forms that DFT began to relax": 9}, "other_forms": [{"form": "[Hf(H₂PO₄)(OH)₂(H₂O)₄]⁺", "spin": "singlet", "shape": "pentagonal bipyramidal", "donors": {"phosphoryl O of H₂PO₄": 1, "H₂O": 4, "OH": 2}, "the_ligands'_movable_protons_are_on": {"phosphoryl O": 2}, "free_energy_above_it_with_no_outer_waters_kJ_per_mol": {"ωB97M-V": 14.6, "PBE0-D3(BJ)": 13.1, "r²SCAN-D4": 9.3, "LC-ωPBE-D3(BJ)": 18.1}}, {"form": "[Hf(HPO₄)(OH)(H₂O)₅]⁺", "spin": "singlet", "shape": "dodecahedral", "donors": {"phosphoryl O of HPO₄": 2, "H₂O": 5, "OH": 1}, "the_ligands'_movable_protons_are_on": {"phosphoryl O": 1}, "free_energy_above_it_with_no_outer_waters_kJ_per_mol": {"ωB97M-V": 14.6, "PBE0-D3(BJ)": 20.8, "r²SCAN-D4": 13.1, "LC-ωPBE-D3(BJ)": 21.3}}], "B3LYP-D4_harmonic_wavenumbers_cm⁻¹": "31 54 96 100 103 114 120 129 145 148 168 173 182 202 213 230 240 260 267 271 280 285 292 312 338 353 361 378 387 438 490 493 543 580 590 602 608 663 839 934 956 1014 1221 1545 1558 1561 1570 3735 3737 3740 3742 3746 3810 3818 3821 3824 3906", "B3LYP-D4_atoms_Å": "Hf 0.000 0.000 0.000; O -1.976 -0.738 0.438; P -1.777 -0.991 1.966; O -0.295 -0.511 2.072; O -1.813 -2.575 2.221; O -2.759 -0.384 2.895; O -0.344 1.894 0.080; O -1.049 -0.314 -1.957; O 1.995 0.129 1.030; O 0.691 -2.120 -0.393; O 1.497 0.454 -1.670; H -0.407 2.850 0.003; H 2.080 -0.299 1.899; H 1.969 1.302 -1.633; H 0.460 -2.588 -1.213; H -1.815 -0.910 -2.002; H 1.566 -2.438 -0.115; H 2.837 0.014 0.560; H -1.204 -3.082 1.657; H -0.559 -0.388 -2.793; H 2.158 -0.223 -1.896", "forms_compared_with_outer_waters": {"about": "Each is from its own search, and as DFT left it. Their free energies are by ωB97M-V and the learned potential's vibrations, and are unsure by about 10 kJ/mol. ", "forms": [{"form": "[Hf(HPO₄)(OH)(H₂O)₄]⁺", "spin": "singlet", "shape": "pentagonal bipyramidal", "donors": {"phosphoryl O of HPO₄": 2, "OH": 1, "H₂O": 4}, "the_ligands'_movable_protons_are_on": {"phosphoryl O": 1}, "free_energy_kJ_per_mol": 0}, {"form": "[Hf(H₂PO₄)(OH)₂(H₂O)₄]⁺", "spin": "singlet", "shape": "pentagonal bipyramidal", "donors": {"phosphoryl O of H₂PO₄": 1, "H₂O": 4, "OH": 2}, "the_ligands'_movable_protons_are_on": {"phosphoryl O": 2}, "free_energy_kJ_per_mol": 33}, {"form": "[Hf(H₂PO₄)(OH)₂(H₂O)₅]⁺", "spin": "singlet", "shape": "dodecahedral", "donors": {"phosphoryl O of H₂PO₄": 1, "H₂O": 5, "OH": 2}, "the_ligands'_movable_protons_are_on": {"phosphoryl O": 2}, "free_energy_kJ_per_mol": 43}]}, "its_clusters_with_outer_waters": [{"hydrogen_bonds_given_to_the_outer_waters": 9, "hydrogen_bonds_taken_from_them": 5, "ωB97M-V_charge_on_them_e": 0.51, "B3LYP-D4_bonds_to_the_centre_Å": {"phosphoryl O of HPO₄": [2.162, 2.213], "OH": [2.019], "H₂O": [2.194, 2.197, 2.232, 2.26]}, "ωB97M-V_chemical_potential_less_that_with_no_outer_waters_kJ_per_mol": -63.4}], "the_first_cluster's_B3LYP-D4_atoms_Å": "Hf 0.000 0.000 0.000; O -1.793 -1.172 0.290; P -1.848 -1.177 1.853; O -0.537 -0.378 2.113; O -1.671 -2.656 2.390; O -3.108 -0.626 2.432; O -0.413 1.956 0.285; O -1.156 0.170 -1.857; O 1.893 0.108 1.110; O 0.801 -2.019 -0.625; O 1.537 0.513 -1.534; H -1.137 2.367 -0.210; H 1.985 -0.478 1.913; H 1.626 1.455 -1.841; H 0.325 -2.425 -1.408; H -2.155 0.147 -1.863; H 1.783 -2.086 -0.836; H 2.774 0.151 0.656; H -0.801 -3.088 2.128; H -0.857 0.744 -2.613; H 1.489 -0.040 -2.366; O -4.727 0.596 0.598; H -4.713 1.543 0.804; H -4.138 0.177 1.277; O 0.678 -3.611 1.640; H 0.750 -3.161 0.765; H 0.775 -4.560 1.468; O 1.715 -1.505 3.241; H 0.810 -1.128 3.210; H 1.588 -2.374 2.808; O 3.378 -2.273 -1.128; H 3.801 -1.434 -0.832; H 3.540 -2.316 -2.083; O -0.471 -2.895 -2.792; H -1.424 -2.826 -2.510; H -0.337 -3.813 -3.070; O 1.320 4.016 0.032; H 2.102 3.893 0.592; H 0.724 3.249 0.241; O -2.937 -2.623 -1.711; H -3.426 -1.865 -2.084; H -2.552 -2.224 -0.895; O -3.814 0.084 -1.911; H -4.238 0.708 -2.519; H -4.169 0.298 -1.007; O 1.670 3.036 -2.458; H 1.608 3.523 -1.593; H 2.511 3.299 -2.860; O 1.192 -0.840 -3.822; H 0.637 -0.114 -4.166; H 0.561 -1.546 -3.565; O -0.254 1.650 -3.908; H -0.892 2.174 -4.416; H 0.367 2.293 -3.497; O 4.320 0.119 -0.083; H 5.087 0.094 0.511; H 4.491 0.850 -0.699"}], "run_times": ["a search by a learned potential (OrbMol-v2, with a cheap continuum), with single points and forces by B3LYP-D4 in C-PCM water in PySCF, 3 runs (27 to 31 atoms): 584 to 843 s each on 16 vCPUs (AMD EPYC).", "relaxation of the likeliest forms by B3LYP-D4 in C-PCM water, in PySCF, 3 runs (27 to 28 atoms): 552 to 1,116 s each on 16 vCPUs (AMD EPYC, Intel Xeon).", "a search by a learned potential (OrbMol-v2, with a cheap continuum), with single points by B3LYP-D4 in C-PCM water in PySCF (3 atoms): 18 s on 8 vCPUs (AMD EPYC).", "relaxation of the likeliest forms by B3LYP-D4 in C-PCM water, in PySCF (3 atoms): 17 s on 4 vCPUs (AMD EPYC).", "vibrations by B3LYP-D4 in C-PCM water, in PySCF (3 atoms): 5 s on 4 vCPUs (AMD EPYC).", "def2-TZVPD single points in PySCF, in four functionals in SMD water, and in ωB97M-V also in C-PCM and a vacuum, 7 runs (3 to 25 atoms): 11 to 1,151 s each on 4 vCPUs (AMD EPYC, Intel Xeon).", "def2-TZVPD single points in PySCF, in four functionals in SMD water, and in ωB97M-V also in C-PCM and a vacuum, 4 runs (27 to 28 atoms): 634 to 1,199 s each on 8 vCPUs (AMD EPYC, Intel Xeon).", "vibrations by B3LYP-D4 in C-PCM water, in PySCF, 7 runs (21 to 28 atoms): 649 to 1,588 s each on 16 vCPUs (AMD EPYC, Intel Xeon).", "a search of outer waters by a learned potential (OrbMol-v2, with a cheap continuum), 5 runs (57 to 63 atoms): 765 to 1,562 s each on 32 vCPUs (AMD EPYC, Intel Xeon).", "relaxation with outer waters by B3LYP-D4 in C-PCM water, in PySCF, 8 runs (60 to 63 atoms): 635 to 2,048 s each on 32 vCPUs (AMD EPYC, Intel Xeon).", "a search of outer waters by a learned potential (OrbMol-v2, with a cheap continuum), with a closed-shell stand-in for the centre, 5 runs (57 to 63 atoms): 1,014 to 2,549 s each on 32 vCPUs (AMD EPYC, Intel Xeon).", "def2-TZVPD single points in PySCF, in three functionals in SMD water, 5 runs (57 to 63 atoms): 806 to 1,395 s each on 32 vCPUs (AMD EPYC, Intel Xeon).", "vibrations with outer waters by B3LYP-D4 in C-PCM water, in PySCF, 6 runs (57 to 61 atoms): 1,794 to 3,309 s each on 32 vCPUs (AMD EPYC, Intel Xeon).", "a search for forms with more bound waters by a learned potential (OrbMol-v2, with a cheap continuum), with single points by B3LYP-D4 in C-PCM water in PySCF (27 atoms): 107 s on 8 vCPUs (AMD EPYC).", "relaxation with outer waters by B3LYP-D4 in C-PCM water, in PySCF, 2 runs (57 atoms): 1,430 to 1,535 s each on 16 vCPUs (AMD EPYC)."]}